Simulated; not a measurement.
{"material": "amorphous HfO₂", "defect": "Si in place of Hf", "method": "These results are calculated by density functional theory, in the hybrid HSE06 unless a key names another functional. The film is modelled by 6 periodic cells, with no surface, which were chosen from 12 for a low energy and a wide gap. First the learned potential PET-MAD-S 1.6 quenched them from the melt at about 70 K/ps, with springs to keep hot anions from pairing. r²SCAN then aged each by keeping whichever of over 100 local disturbances lowered it, and r²SCAN+rVV10 relaxed it to zero stress. Plain r²SCAN then relaxed its atoms once more. Each site is a random Hf atom of a cell. The film only relaxes about the defect, and isn't melted or annealed with it, so an impurity that was there during growth may be bonded otherwise. Our plane-wave PAW DFT code relaxed each charge at fixed volume and spin, first in r²SCAN (500 eV) from distorted starts and from the neighbouring charges' structures, and then in HSE06 (450 eV) from the best of those, at Γ. Spin–orbit coupling and zero-point motion are left out. Charged cells have Kumagai and Oba's correction, and vertical levels that of Gake et al., both in our own code, with the film's dielectric constants from perturbation theory in r²SCAN, at Γ in one to three of its cells.", "known_error": "In our tests, mostly on vacancies, H and main-group guests in oxides and nitrides, a site's thermodynamic level in HSE06 moved by 0.05 eV in VASP at the same structures (root mean square), by 0.2 in a cell four times as large, and by 0.2 with 60% more starts, which moved a mean of six sites by 0.1. Most hardly moved, and a few by 1 eV or more. Those starts moved HSE06's vertical levels by 0.4 eV, and formation energies in both HSE06 and r²SCAN by 0.2, apart from two sites in Si₃N₄. Where we compared them, HSE06's gaps of such cells lay from about 1.5 eV under measured ones (SiO₂ and AlN) to about 1 over (Nb₂O₅), so whether a level near an edge is in a real film's gap isn't settled.", "check_against_measurements": "In HSE06, eleven vertical levels in amorphous oxides were 0.9 eV from measured absorption, photoemission and detrapping energies (root mean square), which misses our bar of 0.6, though an absorption also has the attraction that these leave out. The error in a change was 1.2 eV, against 2.1 for predicting none. HSE06's thermodynamic levels in two silicate glasses failed against redox potentials in melts: under 80% of pairs were in order, and changes were worse than predicting none. A melt compensates each charge and these cells don't, and the errors follow the defect's charge, by about 1 eV for each unit.", "definitions": "A level is the Fermi level at which two relaxed charges are equal in energy, whatever barrier lies between them. A vertical level keeps the atoms of its first charge, and has no attraction between electron and hole. Each method's edges are its own highest filled and lowest empty levels of the same cell with nothing added. They can be tail states, and they and the film's own traps can lie on the miscoordinated atoms that a fast quench leaves. U is the level at which a charge gains an electron less that at which it loses one. It is given only at sites where every carrier is on or beside the defect, and the spin on the Si changes in both steps with no bond between anions made or broken, so its mean needn't be the difference of the mean levels. A carrier counts as spread if under about half of it lies in a sphere of 15 atoms' volume. So small a cell can't hold a shallow, hydrogen-like state. A state with no unpaired electron is spin-restricted. Each method has its own state of each charge, which is the lowest that it found, except that one with a spread carrier has to be 0.7 eV lower to count, and one with a carrier trapped elsewhere 0.5 eV. Charges that weren't tried can be lower, as the film itself can trap further carriers. A bond is any contact within 0.45 Å of the covalent radii's sum that no third atom bridges at over 80°. Formation energies have the Fermi level at the method's own valence edge, and exchange atoms with Si and hcp Hf. They leave out what the glass itself gained, where undoing the defect shows a gain. If the Si held all the change, its formal valence would be the charge plus 4. An atom's spin or share is that in its Voronoi cell.", "charges_tried": ["+1", "0", "−1", "−2"], "site": "4 of 6", "place_angstrom": [4.37, 0.43, 7.4], "bonds_of_the_Hf_that_was_there_in_r2scan": "O at 2.00, O at 2.08, O at 2.10, O at 2.11, O at 2.14, O at 2.18, O at 2.27 Å", "the_host_cells_atoms_by_number_of_bonds_in_r2scan": {"Hf": {"5": 1, "6": 12, "7": 23}, "O": {"2": 1, "3": 48, "4": 23}}, "structure_before_relaxing_made_from_the_r2scan_host": {"lattice_angstrom": [[10.731, 0.354, -0.204], [0.352, 11.184, -0.263], [-0.196, -0.263, 11.079]], "positions_angstrom": {"Hf1": [8.15, 4.39, 10.36], "Hf2": [6.52, 8.17, 0.96], "Hf3": [5.05, 9.75, 4.28], "Hf4": [5.68, 4.62, 1.51], "Hf5": [9.13, 2.59, 6.93], "Hf6": [9.93, 0.0, 9.22], "Hf7": [9.82, 0.9, 3.98], "Hf8": [9.76, 9.43, 1.29], "Hf9": [4.0, 7.22, 2.78], "Hf10": [1.1, 4.89, 3.71], "Hf11": [6.21, 9.71, 9.57], "Hf12": [2.88, 9.16, 7.96], "Hf13": [6.88, 1.65, 9.15], "Hf14": [8.8, 4.62, 2.67], "Hf15": [0.75, 5.02, 8.54], "Hf16": [2.84, 2.95, 1.49], "Hf17": [4.22, 3.53, 9.6], "Hf18": [8.93, 1.56, 1.19], "Hf19": [5.09, 0.73, 1.25], "Hf20": [7.72, 10.66, 6.11], "Hf21": [0.79, 6.07, 0.69], "Hf22": [3.02, 6.62, 5.92], "Hf23": [1.5, 8.84, 3.81], "Hf24": [3.48, 6.77, 10.52], "Hf25": [1.32, 0.41, 6.57], "Hf26": [8.81, 7.66, 9.38], "Hf27": [3.44, 3.35, 5.3], "Hf28": [8.58, 8.11, 4.08], "Hf29": [6.67, 1.88, 3.67], "Hf30": [6.2, 4.93, 4.94], "Hf31": [9.03, 5.56, 6.01], "Hf32": [1.25, 0.03, 1.23], "Hf33": [10.7, 8.42, 6.75], "Hf34": [1.67, 1.64, 9.66], "Hf35": [5.88, 6.75, 8.15], "O36": [5.63, 9.95, 0.49], "O37": [5.1, 6.67, 1.01], "O38": [7.47, 6.11, 9.5], "O39": [10.81, 1.42, 2.28], "O40": [2.19, 3.48, 8.79], "O41": [7.95, 0.95, 5.09], "O42": [9.07, 11.05, 2.36], "O43": [10.54, 1.93, 5.62], "O44": [8.76, 2.49, 3.21], "O45": [7.03, 6.04, 6.59], "O46": [2.13, 6.72, 3.82], "O47": [0.91, 9.97, 7.49], "O48": [4.83, 2.74, 2.04], "O49": [7.5, 5.55, 1.09], "O50": [7.88, 6.13, 4.14], "O51": [3.53, 10.28, 5.97], "O52": [2.49, 0.38, 8.3], "O53": [5.38, 7.78, 9.98], "O54": [5.5, 0.1, 5.78], "O55": [1.67, 4.58, 1.75], "O56": [1.22, 2.21, 0.44], "O57": [6.34, -0.13, 8.14], "O58": [2.55, 7.16, 1.2], "O59": [5.06, 2.26, 8.2], "O60": [8.18, 8.28, 2.1], "O61": [4.12, 7.58, 7.42], "O62": [6.98, 1.55, 1.65], "O63": [10.22, 4.3, 7.11], "O64": [2.44, 3.2, 3.6], "O65": [2.91, 1.73, 6.24], "O66": [9.73, 9.28, 8.5], "O67": [1.78, 5.71, 10.11], "O68": [10.23, 11.03, 0.0], "O69": [3.05, 0.75, 1.72], "O70": [9.72, 6.76, 7.74], "O71": [7.91, 3.78, 5.74], "O72": [10.1, 5.19, 10.02], "O73": [3.5, 1.85, 10.62], "O74": [8.49, 0.78, 7.7], "O75": [9.36, 9.54, 5.64], "O76": [4.84, 5.41, 3.28], "O77": [4.58, 10.01, 8.48], "O78": [1.73, 8.3, 5.84], "O79": [1.09, 10.66, 4.57], "O80": [3.34, 9.27, 3.18], "O81": [6.86, 3.97, 3.11], "O82": [3.91, 4.5, 0.41], "O83": [5.89, 0.49, 10.49], "O84": [5.64, 8.46, 2.71], "O85": [1.08, 9.51, 1.84], "O86": [5.39, 2.95, 4.89], "O87": [10.1, 4.61, 4.29], "O88": [6.19, 3.38, 10.49], "O89": [7.15, 8.39, 8.21], "O90": [10.33, 7.99, -0.09], "O91": [2.65, 8.36, 9.71], "O92": [4.42, 7.64, 4.81], "O93": [6.98, 9.12, 4.89], "O94": [10.78, 1.75, 8.21], "O95": [1.06, -0.29, 10.27], "O96": [4.49, 5.06, 6.08], "O97": [8.91, 12.51, 9.95], "O98": [8.02, 9.16, -0.31], "O99": [4.52, 5.47, 9.13], "O100": [-0.42, 8.39, 3.39], "O101": [1.52, 6.6, 7.56], "O102": [5.43, 0.21, 3.24], "O103": [2.0, 4.79, 5.6], "O104": [8.94, 3.34, 11.97], "O105": [10.29, 6.02, 2.15], "O106": [8.04, 3.32, 8.59], "O107": [10.03, 7.14, 5.25], "Si108": [4.37, 0.43, 7.4]}}, "gap_in_hse06_ev": 5.55, "gap_in_r2scan_ev": 4.42, "levels": [{"charges": "+1/0", "above_valence_edge_in_hse06_ev": 0.5, "below_conduction_edge_in_hse06_ev": 5.05, "above_valence_edge_in_r2scan_ev": -0.11, "notes_on_hse06": ["Here the spin changes on the atoms beside the Si, and hardly on the Si itself."]}, {"charges": "0/−1", "above_valence_edge_in_hse06_ev": 4.63, "below_conduction_edge_in_hse06_ev": 0.92, "above_valence_edge_in_r2scan_ev": 3.8, "notes_on_hse06": ["Here a carrier lies mainly on the film's atoms beyond the defect's first neighbours at charge −1, in a trap that the film has anyway or that the defect made."]}, {"charges": "−1/−2", "above_valence_edge_in_hse06_ev": 4.82, "below_conduction_edge_in_hse06_ev": 0.73, "above_valence_edge_in_r2scan_ev": 4.02, "notes_on_hse06": ["Here a carrier lies mainly on the film's atoms beyond the defect's first neighbours at charge −1 and −2, in a trap that the film has anyway or that the defect made."]}], "vertical_levels": [{"from_charge": "+1", "to_charge": "0", "above_valence_edge_in_hse06_ev": 2.33, "below_conduction_edge_in_hse06_ev": 3.22}], "states_in_hse06": [{"charge": "+1", "unpaired_electrons": 1, "carriers": "on or beside the defect", "lowest_of_the_charges_tried_at_fermi_levels": "below 0.50 eV", "formation_energy_in_r2scan_ev": 3.5, "correction_included_in_hse06_ev": -0.16, "bonds_of_the_added_Si": "O at 1.68, O at 1.69, O at 1.73, O at 1.82, O at 1.89 Å", "atoms_with_most_spin": [{"atom": "O51", "spin": 0.77, "from_the_added_atom_angstrom": 2.4, "bonds": "Hf at 2.29, Hf at 2.35, Hf at 2.50 Å"}, {"atom": "O54", "spin": 0.1, "from_the_added_atom_angstrom": 1.7, "bonds": "Si at 1.69, Hf at 2.22, Hf at 2.27 Å"}], "other_minima": [{"uncorrected_energy_over_this_in_hse06_ev": -0.49, "unpaired_electrons": 1, "carriers": "some trapped elsewhere in the film"}, {"uncorrected_energy_over_this_in_hse06_ev": 0.28, "unpaired_electrons": 1, "carriers": "some trapped elsewhere in the film"}], "unpaired_electrons_tried_in_either_method": [1], "starts": {"HSE06": 4, "r²SCAN": 11}, "largest_force_ev_per_angstrom": 0.021, "relaxed_positions_of_atoms_that_moved_over_0.15_angstrom": {"Hf3": [5.11, 9.95, 4.18], "Hf12": [3.03, 9.19, 7.89], "Hf29": [6.68, 2.04, 3.65], "Hf30": [5.98, 5.17, 4.86], "O51": [3.5, 10.13, 5.79], "O52": [2.65, 0.37, 8.22], "O54": [5.23, 0.08, 6.23], "O57": [6.86, -0.35, 8.41], "O59": [4.95, 1.87, 8.2], "O65": [3.07, 1.52, 6.27], "O74": [8.62, 0.85, 7.6], "O76": [4.66, 5.24, 3.1], "O77": [4.78, 10.22, 8.14], "O78": [1.89, 8.32, 5.91], "O80": [3.38, 9.12, 3.4], "O91": [2.77, 8.43, 9.64], "O92": [4.69, 6.99, 4.8], "O93": [6.95, 9.31, 4.84], "O94": [10.91, 1.7, 8.15], "O96": [4.42, 4.88, 6.24], "O102": [5.37, 0.32, 3.37], "Si108": [4.19, 0.57, 7.46]}}, {"charge": "0", "unpaired_electrons": 0, "lowest_of_the_charges_tried_at_fermi_levels": "above 0.50 eV and below 4.63 eV", "formation_energy_in_r2scan_ev": 3.39, "bonds_of_the_added_Si": "O at 1.72, O at 1.78, O at 1.82, O at 1.83, O at 1.84, O at 1.90 Å", "unpaired_electrons_tried_in_either_method": [0], "starts": {"HSE06": 2, "r²SCAN": 11}, "largest_force_ev_per_angstrom": 0.025, "relaxed_positions_of_atoms_that_moved_over_0.15_angstrom": {"Hf3": [5.11, 10.02, 4.27], "Hf12": [3.04, 9.2, 7.83], "Hf29": [6.69, 2.04, 3.68], "Hf30": [5.97, 5.18, 4.85], "O54": [5.42, 0.18, 6.2], "O57": [6.93, -0.4, 8.44], "O59": [4.92, 1.81, 8.18], "O65": [3.04, 1.64, 6.3], "O74": [8.63, 0.84, 7.59], "O76": [4.66, 5.26, 3.09], "O77": [4.82, 10.19, 8.12], "O78": [1.86, 8.29, 5.92], "O80": [3.39, 9.15, 3.52], "O91": [2.8, 8.42, 9.6], "O92": [4.69, 6.98, 4.8], "O93": [6.95, 9.3, 4.86], "O96": [4.41, 4.88, 6.23], "O102": [5.36, 0.35, 3.38], "Si108": [4.12, 0.44, 7.3]}}, {"charge": "−1", "unpaired_electrons": 1, "carriers": "some trapped elsewhere in the film", "lowest_of_the_charges_tried_at_fermi_levels": "above 4.63 eV and below 4.82 eV", "formation_energy_in_r2scan_ev": 7.18, "correction_included_in_hse06_ev": 0.36, "bonds_of_the_added_Si": "O at 1.71, O at 1.77, O at 1.82, O at 1.83, O at 1.84, O at 1.90 Å", "atoms_with_most_spin": [{"atom": "Hf13", "spin": 0.3, "from_the_added_atom_angstrom": 3.5, "bonds": "O at 2.05, O at 2.06, O at 2.08, O at 2.11, O at 2.17, O at 2.27 Å"}, {"atom": "Hf5", "spin": 0.19, "from_the_added_atom_angstrom": 5.3, "bonds": "O at 2.06, O at 2.08, O at 2.09, O at 2.09, O at 2.11, O at 2.51, O at 2.51 Å"}, {"atom": "Hf20", "spin": 0.13, "from_the_added_atom_angstrom": 3.5, "bonds": "O at 2.03, O at 2.08, O at 2.09, O at 2.10, O at 2.13, O at 2.15 Å"}], "other_minima": [{"uncorrected_energy_over_this_in_hse06_ev": 0.72, "unpaired_electrons": 1, "carriers": "on or beside the defect"}], "unpaired_electrons_tried_in_either_method": [1], "starts": {"HSE06": 3, "r²SCAN": 15}, "largest_force_ev_per_angstrom": 0.023, "relaxed_positions_of_atoms_that_moved_over_0.15_angstrom": {"Hf3": [5.13, 10.05, 4.3], "Hf5": [8.98, 2.54, 6.83], "Hf12": [3.07, 9.22, 7.82], "Hf20": [7.78, 10.79, 6.25], "Hf25": [1.2, 0.45, 6.69], "Hf29": [6.7, 2.05, 3.67], "Hf30": [5.98, 5.16, 4.86], "O43": [10.6, 2.07, 5.57], "O47": [1.05, 9.93, 7.54], "O52": [2.65, 0.37, 8.29], "O54": [5.41, 0.21, 6.21], "O57": [7.09, -0.34, 8.51], "O59": [4.85, 1.85, 8.2], "O66": [9.91, 9.17, 8.59], "O74": [9.08, 0.54, 7.37], "O75": [9.3, 9.43, 5.77], "O76": [4.65, 5.27, 3.08], "O77": [4.87, 10.21, 8.11], "O78": [1.87, 8.27, 5.94], "O79": [0.95, 10.63, 4.71], "O80": [3.39, 9.15, 3.55], "O85": [1.14, 9.57, 1.98], "O86": [5.33, 3.06, 4.78], "O91": [2.8, 8.43, 9.6], "O92": [4.69, 6.97, 4.81], "O93": [6.96, 9.36, 4.87], "O94": [10.94, 1.76, 8.2], "O96": [4.4, 4.86, 6.24], "O101": [1.49, 6.44, 7.51], "O102": [5.36, 0.37, 3.39], "Si108": [4.11, 0.45, 7.29]}}, {"charge": "−2", "unpaired_electrons": 0, "carriers": "some trapped elsewhere in the film", "lowest_of_the_charges_tried_at_fermi_levels": "above 4.82 eV", "formation_energy_in_r2scan_ev": 11.2, "correction_included_in_hse06_ev": 0.89, "bonds_of_the_added_Si": "O at 1.71, O at 1.78, O at 1.82, O at 1.84, O at 1.85, O at 1.89 Å", "trapped_pairs": [{"what": "a pair of electrons", "mainly_on": [{"atom": "Hf13", "share": 0.26, "from_the_added_atom_angstrom": 3.5, "bonds": "O at 2.09, O at 2.10, O at 2.10, O at 2.10, O at 2.19, O at 2.35 Å"}, {"atom": "Hf5", "share": 0.21, "from_the_added_atom_angstrom": 5.2, "bonds": "O at 2.08, O at 2.10, O at 2.13, O at 2.17, O at 2.17, O at 2.44, O at 2.59 Å"}, {"atom": "Hf20", "share": 0.16, "from_the_added_atom_angstrom": 3.5, "bonds": "O at 2.05, O at 2.10, O at 2.11, O at 2.14, O at 2.17, O at 2.22 Å"}]}], "other_minima": [{"uncorrected_energy_over_this_in_hse06_ev": 0.3, "unpaired_electrons": 2}, {"uncorrected_energy_over_this_in_hse06_ev": 0.58, "unpaired_electrons": 0, "carriers": "on or beside the defect"}], "unpaired_electrons_tried_in_either_method": [0, 2], "starts": {"HSE06": 3, "r²SCAN": 34}, "largest_force_ev_per_angstrom": 0.012, "relaxed_positions_of_atoms_that_moved_over_0.15_angstrom": {"Hf3": [5.15, 10.06, 4.31], "Hf5": [8.89, 2.49, 6.82], "Hf7": [9.84, 1.06, 4.0], "Hf12": [3.1, 9.22, 7.8], "Hf19": [5.08, 0.83, 1.13], "Hf20": [7.83, 10.86, 6.29], "Hf22": [3.03, 6.46, 5.95], "Hf25": [1.09, 0.44, 6.74], "Hf29": [6.69, 2.05, 3.65], "Hf30": [5.98, 5.13, 4.86], "O43": [10.61, 2.11, 5.55], "O47": [1.09, 9.87, 7.57], "O52": [2.64, 0.33, 8.29], "O54": [5.42, 0.23, 6.21], "O57": [7.31, -0.37, 8.6], "O59": [4.83, 1.87, 8.2], "O60": [8.14, 8.4, 2.18], "O66": [9.95, 9.14, 8.61], "O71": [7.82, 3.81, 5.61], "O74": [9.33, 0.44, 7.18], "O75": [9.29, 9.37, 5.81], "O76": [4.65, 5.27, 3.07], "O77": [4.93, 10.22, 8.1], "O78": [1.88, 8.25, 5.94], "O79": [0.93, 10.62, 4.72], "O80": [3.39, 9.15, 3.55], "O85": [1.13, 9.57, 1.98], "O86": [5.31, 3.05, 4.76], "O91": [2.83, 8.43, 9.59], "O92": [4.69, 6.95, 4.8], "O93": [6.98, 9.39, 4.86], "O94": [10.93, 1.78, 8.25], "O96": [4.4, 4.83, 6.23], "O101": [1.5, 6.4, 7.5], "O102": [5.36, 0.37, 3.38], "Si108": [4.1, 0.46, 7.27]}}]}